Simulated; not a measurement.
{"formula": "SrBi2ZrO6", "space_group": "R3", "property": "spin–orbit splittings at the band edges", "method": {"name": "r²SCAN with spin–orbit coupling", "program": "dft", "known_error": "In our tests on 11 semiconductors with no atom heavier than tellurium, r²SCAN's split-off energies were typically 5% under the measured ones (in Carrier and Wei, arXiv:cond-mat/0403409), while its gaps are usually too narrow, and its spin splittings have had only one test against measurement (Sakano et al., arXiv:1205.3005)."}, "notes": ["The bands, and so the gap, were made self-consistent with spin–orbit coupling, with no atom moved.", "Coordinates of k are in the reciprocal axes of the conventional cell.", "The remaining notes are on the crystal's structure and ground state.", "With spin–orbit coupling a gap in r²SCAN is usually too narrow, so it needn't be nearer the real one than the gap without."], "values": {"r²SCAN_gap_without_the_coupling_eV": 3.53, "r²SCAN_gap_with_the_coupling_eV": 2.87, "valence_top_at": "near k = (0.63, −0.42, 0.54)", "conduction_bottom_at": "near k = (0.17, 0.33, 1.08)", "valence_spin_splitting_meV": 24, "conduction_spin_splitting_meV": 600}, "structure": {"cell": {"a": 6.033, "c": 15.099}, "sites": [["Sr", "3a", 0, 0, 0], ["Bi", "3a", 0, 0, 0.2217], ["Bi", "3a", 0, 0, 0.7203], ["Zr", "3a", 0, 0, 0.5118], ["O", "9b", 0.0079, 0.4079, 0.7895], ["O", "9b", 0.078, 0.6717, 0.2832]], "relaxed_in": "r²SCAN", "starting_structure": "a calculated one from the Alexandria database"}, "ground_state": {"method": "r²SCAN", "program": "dft", "energy_above_hull_meV_per_atom": 92, "magnetic_order": "none"}, "notes_on_the_results": {"notes": ["Without the coupling, the conduction edge at the zone-boundary point k = (0, 0.5, 1) has three levels within 865 meV. With it, the second pair of levels there lies 563 meV higher than the first, and the third 1.60 eV higher. The closest fit to one threefold level has a split-off energy of 1.18 eV, with the reverse of the coupling's sign in p orbitals. That doesn't count as a value, since levels so far apart may be unrelated, and fit by chance.", "Without the coupling, the valence edge isn't a threefold level that lies clear of the other bands, so it gets no split-off energy.", "Spins at the valence edge: the band's two branches lie 24 meV apart. The edge is a valley away from the k-points at which time reversal makes them meet, so it has no linear coefficient. Of such points the band comes nearest to the edge at Γ, 85 meV lower, near which its branches part by 2αk, with α of 0.18 eV Å across [0 0 1] and next to nothing along it.", "Spins at the conduction edge: the next level's spin isn't opposed to the edge's. The edge and the nearest level with an opposed spin lie 595 meV apart. The edge is a valley away from the k-points at which time reversal makes them meet, so it has no linear coefficient. Of such points the band comes nearest to the edge at the zone-boundary point k = (0, 0.5, 1), 170 meV higher, near which its branches part by 2αk, with α of 1.58 eV Å roughly along [3 −3 1], 0.31 roughly along [1 1 0], and next to nothing at right angles to both.", "The remaining notes are on the crystal's structure and ground state.", "Without spin–orbit coupling, a wide gap in r²SCAN of an oxide of Bi is typically within about 10% of the measured edge of absorption."]}, "run_times": {"this_property": ["r²SCAN+SOC single point with band energies (10 atoms, 4×4×4 k-mesh, with a search for the band edges over many further k-points): 17 s on 16 vCPUs (AMD EPYC)."]}}